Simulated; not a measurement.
{"material": "V₃B₂ on 4H-SiC(000-1)", "family": "contacts to silicon carbide", "design": {"semiconductor": "4H-SiC", "face": "(000-1)", "contact": "V3B2"}, "name": "V₃B₂ on 4H-SiC(000-1)", "semiconductor": "4H-SiC", "semiconductor_face": "(000-1)", "contact": "V3B2", "contact_structure": "relaxed from COD 1510850", "contact_space_group": "P4/mbm", "spin": "none, so any magnetic order is left out", "terminating_element": null, "segregated_element": null, "method": "Periodic cells of alternating semiconductor and contact, each with two interfaces and its own orientation of the contact, which takes the strain. The learned potential PET-MAD chose each cell's endings and arrangement. Our DFT code then relaxed all but the semiconductor's middle in r²SCAN (PAW, 480 eV). A barrier joins r²SCAN's Fermi level to the bulk's HSE06 band edges through the electrostatic potential in that middle, with spin–orbit coupling in the valence edge. It is the named face's, and the interface energy is the mean of that face's and the opposite one's. The interface energy is against the bulk semiconductor and the strained contact, whose strain energy is the learned potential's, at the chemical potentials given, which are in the middle of any range that is left free, and against the pure element for any added atoms. That with no reservoir has each cell at the potentials that favour it least, of those that the two crystals allow. A relaxation has settled once its forces are under 0.12 eV/Å and the next step promises under 0.03 eV, or once they are under 0.35 eV/Å and two steps have gained under 0.03 eV.", "check_against_measurements": {"summary": "This method failed its comparison with measurements on such contacts. Against 8 published barriers of cleanly laid or reacted contacts on bare 6H-SiC, it was 0.39 eV off (root mean square), and 0.18 eV too high on average. Seven more, on oxygen-covered 3C-SiC, were 0.71 eV too low. Over all 15, the difference between two contacts was 0.51 eV off, which is worse than the 0.41 eV of predicting none, and had the right sign in only 12 of 23 pairs that differ by 0.2 eV or more. Most compounds, and interface energies, are unchecked. The calculated gaps are 0.11 to 0.14 eV under the measured ones in Hara's thesis (Kyoto University). So these values are this method's, and aren't known to be a real contact's.", "properties": {}}, "notes": ["with one cell, the barrier is that of the arrangement found, and another search could give a different one", "on this polar face the barrier is rough, as the potential's slope in the semiconductor's middle is followed in a straight line to the face", "every interface is clean and at 0 K; the search lets the outer 3 to 4 Å of each crystal mix, which for a reactive metal can take up most or all of the contact, as that may be only 11 Å thick", "the search is short and can miss the lowest arrangement, and the barriers have no image lowering or band bending", "the k-mesh is shifted to leave out the zone's centre, so states at a band's very edge aren't sampled; a negative barrier means that the Fermi level lies in the band, and its size is rough", "VASP supplied the band edges' small steps from the k-mesh to the true extrema, and the spin–orbit shift", "the search could add or remove outer atoms, so the element that meets the contact needn't be the one that usually ends this face"], "electron_barrier_eV": 1.58, "hole_barrier_eV": 1.56, "hse06_band_gap_eV": 3.14, "interface_energy_J_per_m2": 2.74, "interface_energy_with_no_reservoir_J_per_m2": 2.82, "values_are": "means over the cells", "cells_without_a_result": 0, "barrier_standard_error_eV": 0.27, "barrier_standard_error_is": "from the 0.27 eV by which such a contact's cells usually scatter", "chemical_potentials_against_the_elements_eV": {"Si": -0.36, "C": -0.36, "V": -0.66, "B": -0.99}, "cells": [{"contact_face": "(100)", "contact_strains_percent": [2.3, -6.6], "area_angstrom2": 32.8, "formula": "C36B17Si36V26", "electron_barrier_eV": 1.58, "hole_barrier_eV": 1.56, "interface_energy_J_per_m2": 2.74, "rough_electron_barrier_at_the_opposite_face_eV": 1.1, "k_mesh": [6, 6, 1], "largest_force_eV_per_angstrom": 0.114, "relaxation_settled": true, "thickest_mixed_layer_angstrom": 0.0, "contact_atoms": 43, "contact_atoms_over_3.6_angstrom_from_the_semiconductors": 26, "structure_from_the_learned_potential": {"lattice_angstrom": [[6.152, 0.0, 0.0], [3.076, 5.327, 0.0], [-1.537, 0.491, 35.336]], "species": ["B", "B", "V", "V", "V", "V", "B", "B", "V", "V", "B", "B", "V", "V", "Si", "Si", "Si", "Si", "C", "C", "C", "C", "Si", "Si", "Si", "Si", "C", "C", "C", "C", "Si", "Si", "Si", "Si", "C", "C", "C", "C", "Si", "Si", "Si", "Si", "C", "C", "C", "C", "Si", "Si", "Si", "Si", "C", "C", "C", "C", "Si", "Si", "Si", "Si", "C", "C", "C", "C", "Si", "Si", "Si", "Si", "C", "C", "C", "C", "Si", "Si", "Si", "Si", "C", "C", "C", "C", "Si", "Si", "Si", "Si", "C", "C", "C", "C", "B", "V", "V", "V", "V", "B", "B", "V", "V", "B", "B", "V", "V", "V", "V", "B", "B", "V", "V", "B", "B", "V", "V", "V", "V", "B", "B", "V", "V"], "cartesian_positions_angstrom": [[1.54, 0.701, -15.183], [4.616, 0.7, -15.184], [6.155, 4.485, -14.864], [3.079, 4.485, -14.864], [3.079, 1.796, -13.994], [6.154, 1.796, -13.994], [7.692, 3.416, -13.685], [4.616, 3.416, -13.685], [1.541, 0.125, -12.847], [4.617, 0.125, -12.847], [4.615, 2.246, -12.453], [1.539, 2.246, -12.453], [3.078, 3.677, -12.117], [6.153, 3.677, -12.117], [6.153, 0.057, -10.396], [3.077, 0.057, -10.396], [1.539, 2.613, -10.374], [4.615, 2.613, -10.374], [3.077, 3.555, -9.808], [6.153, 3.555, -9.808], [1.539, 0.889, -9.711], [4.615, 0.889, -9.711], [3.076, 3.557, -7.895], [6.151, 3.558, -7.895], [1.538, 0.891, -7.842], [4.614, 0.891, -7.842], [7.689, 4.435, -7.265], [4.613, 4.435, -7.263], [6.152, 1.787, -7.253], [3.076, 1.787, -7.252], [3.077, 1.782, -5.349], [4.614, 4.437, -5.352], [6.152, 1.782, -5.35], [7.69, 4.437, -5.354], [4.615, 0.888, -4.73], [6.153, 3.554, -4.725], [1.538, 0.889, -4.73], [3.076, 3.554, -4.725], [4.614, 0.888, -2.832], [6.152, 3.552, -2.832], [1.538, 0.888, -2.832], [3.076, 3.552, -2.832], [0.0, 0.0, -2.209], [7.69, 2.664, -2.209], [6.152, 5.327, -2.209], [4.614, 2.664, -2.209], [0.0, 0.0, -0.315], [7.69, 2.664, -0.315], [6.152, 5.327, -0.315], [4.614, 2.664, -0.315], [4.614, 0.888, 0.315], [6.152, 3.552, 0.315], [1.538, 0.888, 0.315], [3.076, 3.552, 0.315], [4.614, 0.888, 2.203], [6.152, 3.552, 2.203], [1.538, 0.888, 2.203], [3.076, 3.552, 2.203], [3.076, 1.776, 2.826], [4.614, 4.44, 2.826], [6.152, 1.776, 2.826], [7.69, 4.44, 2.826], [3.076, 1.778, 4.718], [4.615, 4.437, 4.723], [6.151, 1.776, 4.721], [7.688, 4.437, 4.723], [4.61, 0.888, 5.347], [6.151, 3.548, 5.365], [1.541, 0.888, 5.347], [3.076, 3.552, 5.356], [4.608, 0.887, 7.231], [1.542, 0.887, 7.231], [3.075, 3.555, 7.246], [6.151, 3.54, 7.259], [6.151, 0.014, 7.838], [6.151, 5.319, 7.866], [4.603, 2.654, 7.876], [1.548, 2.654, 7.876], [6.152, 0.069, 9.733], [3.076, 0.051, 9.764], [4.567, 2.604, 9.778], [1.585, 2.602, 9.778], [6.152, 3.539, 10.32], [3.076, 3.618, 10.351], [4.611, 0.868, 10.436], [1.541, 0.867, 10.436], [6.155, 2.878, 11.746], [7.727, 4.366, 11.85], [4.58, 4.364, 11.852], [4.666, 1.468, 12.667], [1.49, 1.469, 12.668], [3.078, 0.009, 13.126], [3.078, 5.315, 13.144], [3.079, 3.252, 13.657], [6.154, 3.282, 13.745], [3.078, 1.214, 14.335], [6.154, 1.21, 14.356], [4.617, 4.966, 14.731], [7.692, 4.966, 14.731], [4.609, 2.296, 15.592], [1.548, 2.296, 15.592], [6.154, 3.857, 15.946], [3.078, 3.855, 15.932], [6.155, 0.61, 16.602], [3.079, 0.612, 16.599], [6.154, 2.688, 17.246], [3.079, 2.692, 17.241], [4.616, 4.252, 17.595], [7.693, 4.252, 17.595], [4.616, 1.586, 18.475], [1.541, 1.586, 18.475], [3.079, 0.025, 18.834], [6.154, 0.025, 18.834], [6.155, 3.269, 19.465], [3.079, 3.269, 19.464]]}, "structure_relaxed_in_r2scan": {"lattice_angstrom": [[6.152, 0.0, 0.0], [3.076, 5.327, 0.0], [-1.537, 0.461, 35.342]], "species": ["B", "B", "V", "V", "V", "V", "B", "B", "V", "V", "B", "B", "V", "V", "Si", "Si", "Si", "Si", "C", "C", "C", "C", "Si", "Si", "Si", "Si", "C", "C", "C", "C", "Si", "Si", "Si", "Si", "C", "C", "C", "C", "Si", "Si", "Si", "Si", "C", "C", "C", "C", "Si", "Si", "Si", "Si", "C", "C", "C", "C", "Si", "Si", "Si", "Si", "C", "C", "C", "C", "Si", "Si", "Si", "Si", "C", "C", "C", "C", "Si", "Si", "Si", "Si", "C", "C", "C", "C", "Si", "Si", "Si", "Si", "C", "C", "C", "C", "B", "V", "V", "V", "V", "B", "B", "V", "V", "B", "B", "V", "V", "V", "V", "B", "B", "V", "V", "B", "B", "V", "V", "V", "V", "B", "B", "V", "V"], "cartesian_positions_angstrom": [[1.54, 0.713, -15.195], [4.616, 0.712, -15.196], [6.153, 4.508, -14.879], [3.077, 4.508, -14.879], [3.078, 1.822, -14.025], [6.153, 1.822, -14.025], [7.691, 3.426, -13.684], [4.616, 3.428, -13.684], [1.54, 0.137, -12.873], [4.616, 0.136, -12.876], [4.619, 2.238, -12.458], [1.543, 2.237, -12.457], [3.079, 3.684, -12.124], [6.156, 3.684, -12.124], [6.151, 0.046, -10.417], [3.075, 0.047, -10.418], [1.538, 2.599, -10.385], [4.614, 2.6, -10.386], [3.076, 3.537, -9.808], [6.152, 3.537, -9.808], [1.537, 0.886, -9.701], [4.613, 0.886, -9.701], [3.076, 3.547, -7.898], [6.152, 3.547, -7.898], [1.538, 0.891, -7.842], [4.614, 0.891, -7.843], [7.69, 4.432, -7.26], [4.614, 4.432, -7.262], [6.151, 1.783, -7.234], [3.076, 1.783, -7.235], [3.076, 1.78, -5.348], [4.614, 4.434, -5.359], [6.152, 1.78, -5.348], [7.69, 4.434, -5.357], [4.613, 0.886, -4.723], [6.151, 3.554, -4.72], [1.538, 0.885, -4.723], [3.076, 3.554, -4.72], [4.614, 0.888, -2.832], [6.152, 3.552, -2.832], [1.538, 0.888, -2.832], [3.076, 3.552, -2.832], [0.0, 0.0, -2.209], [7.69, 2.664, -2.209], [6.152, 5.327, -2.209], [4.614, 2.664, -2.209], [0.0, 0.0, -0.315], [7.69, 2.664, -0.315], [6.152, 5.327, -0.315], [4.614, 2.664, -0.315], [4.614, 0.888, 0.315], [6.152, 3.552, 0.315], [1.538, 0.888, 0.315], [3.076, 3.552, 0.315], [4.614, 0.888, 2.203], [6.152, 3.552, 2.203], [1.538, 0.888, 2.203], [3.076, 3.552, 2.203], [3.076, 1.776, 2.826], [4.614, 4.44, 2.826], [6.152, 1.776, 2.826], [7.69, 4.44, 2.826], [3.076, 1.782, 4.718], [4.615, 4.442, 4.726], [6.152, 1.778, 4.723], [7.688, 4.442, 4.726], [4.609, 0.894, 5.342], [6.152, 3.551, 5.36], [1.543, 0.894, 5.342], [3.076, 3.556, 5.351], [4.609, 0.898, 7.23], [1.543, 0.898, 7.23], [3.076, 3.566, 7.248], [6.152, 3.547, 7.261], [6.152, 0.028, 7.822], [6.152, 5.327, 7.861], [4.603, 2.666, 7.875], [1.549, 2.666, 7.875], [6.152, 0.07, 9.71], [3.077, 0.065, 9.756], [4.566, 2.62, 9.784], [1.587, 2.62, 9.784], [6.152, 3.552, 10.334], [3.076, 3.648, 10.35], [4.615, 0.875, 10.424], [1.538, 0.875, 10.423], [6.153, 2.833, 11.743], [7.694, 4.357, 11.872], [4.614, 4.358, 11.87], [4.689, 1.461, 12.699], [1.47, 1.462, 12.698], [3.078, 0.006, 13.148], [3.079, 5.311, 13.161], [3.076, 3.251, 13.685], [6.151, 3.256, 13.766], [3.079, 1.214, 14.339], [6.155, 1.186, 14.381], [4.62, 4.958, 14.74], [7.687, 4.958, 14.739], [4.615, 2.286, 15.596], [1.54, 2.288, 15.597], [6.154, 3.849, 15.968], [3.079, 3.839, 15.95], [6.155, 0.596, 16.614], [3.079, 0.602, 16.608], [6.154, 2.675, 17.249], [3.078, 2.679, 17.246], [4.616, 4.232, 17.599], [7.693, 4.233, 17.599], [4.617, 1.565, 18.478], [1.541, 1.565, 18.478], [3.078, 0.012, 18.837], [6.154, 0.013, 18.839], [6.155, 3.26, 19.468], [3.079, 3.259, 19.469]]}}], "notes_on_the_results": {"notes": ["the search could add or remove atoms at the chemical potentials given, as if from a reservoir, and the interface energy includes what that gained; had the two crystals been their only source, with pure elements left over, the same cells would give 2.82 J/m², or less if those elements reacted in turn"]}, "run_times": ["structure search with the learned potential PET-MAD, 2 runs (115 to 116 atoms): 738 to 792 s each on 16 vCPUs (AMD EPYC).", "r²SCAN relaxation in our DFT code (115 atoms): 101 s on 16 vCPUs (AMD EPYC).", "r²SCAN single point in our DFT code (115 atoms): 437 s on 16 vCPUs (AMD EPYC)."]}